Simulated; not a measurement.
{"formula": "Cu2ZnSnSe3S", "space_group": "P1", "property": "point defect", "of": {"defect": "Se on S's site"}, "method": {"name": "HSE06 supercell at one k-point, with the atoms held where r²SCAN left them after a search in PBEsol, and corrected for its size", "program": "VASP 6.6.1, with our DFT code for the band gap and the permittivities, and pydefect 0.10.1 for the correction"}, "notes": ["Charges from +2 to −2 were calculated, in a supercell of 48 atoms whose images lie 10.5 Å apart. There, at one mean-value k-point, away from Γ, VASP relaxed 15 defect structures with PBEsol, and then, with r²SCAN, the best at each charge that the defect held. A relaxation stops, often at its first step in the second functional, once it is predicted to gain under 4 meV more in the first or 8 meV in the second, and that gain is counted. One that runs out of steps may have up to 50 meV left. The size correction (after Kumagai and Oba) uses a static permittivity of 12.4 to 13.3 by axis, from our DFT code's perturbation theory with r²SCAN. That functional gives this crystal a direct gap of only 0.19 eV, so the permittivity is a rough one, from a coarse k-mesh that avoids the points of high symmetry.", "An electron that might trap itself beside it wasn't sought. Only the nearest neighbours are listed, so longer bonds may be left out.", "The remaining notes are on the crystal's structure and ground state.", "r²SCAN puts Cu's and Ag's filled d levels too high, so such a compound's gap is typically 0.6 to 1.1 eV too narrow, and can close."], "structure": {"cell": {"a": 5.625, "b": 5.627, "c": 6.872, "alpha": 114.05, "beta": 113.9, "gamma": 90.16}, "sites": [["Cu", "1a", 0, 0, 0], ["Cu", "1a", 0.2953, 0.7635, 0.5282], ["Zn", "1a", 0.5277, 0.4827, 0.0084], ["Sn", "1a", 0.7702, 0.2402, 0.5157], ["Se", "1a", 0.1623, 0.6411, 0.7755], ["Se", "1a", 0.3739, 0.373, 0.2542], ["Se", "1a", 0.9134, 0.8537, 0.2547], ["S", "1a", 0.6448, 0.1129, 0.7714]], "relaxed_in": "r²SCAN", "starting_structure": "a calculated one from the Materials Project"}, "values": {"host_band_gap_eV": 0.91, "stable_charges": [0], "transition_levels": []}, "ground_state": {"method": "r²SCAN", "program": "our DFT code", "energy_above_hull_meV_per_atom": 16, "magnetic_order": "none"}, "notes_on_the_results": {"notes": ["VASP then ran HSE06 on one of the defect's structures and on the perfect cell, with the atoms held. Those are the states that were stable in r²SCAN or might become so, and the hybrid hasn't tested any other charge. The valence-band top is the perfect cell's highest level, moved by r²SCAN's step from its k-point to the true top, and the gap of 0.9 eV is HSE06's by our DFT code. These values leave out spin–orbit coupling, which narrows the ground state's gap by 0.02 eV.", "The defect is neutral at every Fermi level, with no level found in the gap. No positive state was found to be stable in the gap. No negative state was found to be stable in the gap.", "Counting from the valence-band top, the study from r²SCAN's energies, in the same gap, has no level in the gap.", "At a charge of 0, it has 2 Cu at 2.39 Å, 1 Zn at 2.46 Å and 1 Sn at 2.58 Å, where S had 2 Cu at 2.27 Å, 1 Zn at 2.35 Å and 1 Sn at 2.48 Å."], "on_the_method": {"known_error": "This sort of defect wasn't checked systematically, but donors' levels deeper than 0.1 eV were 0.3 eV from measured ones on average, and anion vacancies' 0.5 eV."}}, "run_times": {"this_property": ["Our DFT code, r²SCAN single point (8 atoms, 4×4×4 k-mesh): 30 s on 4 vCPUs (Intel Xeon Platinum 8124M).", "Our DFT code, HSE06 single point with band energies, 2 runs (8 atoms, 100 k-points): 83 s (bands at 2 k-points) and 3.5 min (bands at 7 k-points) on 16 vCPUs.", "Our DFT code, HSE06 single point (8 atoms, 100 k-points): 2.8 min on 16 vCPUs (AMD EPYC).", "Our DFT code, r²SCAN single point with band energies (8 atoms, 5×5×5 k-mesh, bands at 4 k-points): 17 s on 4 vCPUs (Intel Xeon 6975P-C).", "Our DFT code, r²SCAN DFPT permittivity and Born charges with their ground state (8 atoms, 4×4×4 k-mesh): 10 min on 4 vCPUs (AMD EPYC 9R45).", "Our DFT code, r²SCAN DFPT Γ-point phonons with their ground state (8 atoms, 4×4×4 k-mesh): 4.3 min on 4 vCPUs (Intel Xeon 6975P-C).", "pydefect, finite-size charge corrections, 12 runs: 2 s each on 4 vCPUs (Intel Xeon), summing to 24 s.", "Its runs, timed or not, include those on the perfect crystal, and the semilocal search for the defect's structures."]}}